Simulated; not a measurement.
{"formula": "Hf3VP4", "space_group": "P3m1", "property": "magnetic moments under pressure", "method": {"name": "r²SCAN, from cells of slightly less and more volume with the shape and atoms relaxed, at 0 K", "program": "dft", "known_error": "In our tests of r²SCAN on three strongly magnetic metals, the net moment's fall with pressure was within 12% of the measured one in two of them, but three times too small in YFe₂, and in 29 crystals whose d ln m/d ln V was 1 or more, another meta-GGA found no magnetic order in half, and typically differed by a factor of two in the rest."}, "notes": ["The values leave out spin–orbit coupling.", "The remaining notes are on the crystal's structure and ground state.", "r²SCAN can give a metal moments that are too large, or that the real one lacks, and can choose the wrong order."], "caution": "The crystal's structure or ground state is in some doubt; see the notes after the results.", "structure": {"cell": {"a": 3.647, "c": 11.959}, "sites": [["Hf", "1a", 0, 0, 0], ["Hf", "1a", 0, 0, 0.2762], ["Hf", "1b", "1/3", "2/3", 0.5212], ["V", "1b", "1/3", "2/3", 0.7799], ["P", "1a", 0, 0, 0.6566], ["P", "1b", "1/3", "2/3", 0.1382], ["P", "1c", "2/3", "1/3", 0.3979], ["P", "1c", "2/3", "1/3", 0.8782]], "relaxed_in": "r²SCAN", "starting_structure": "a calculated one from the Open Quantum Materials Database"}, "values": {"log_moment_slope_with_log_volume": 2.15, "hydrostatic_bulk_modulus_GPa": 133}, "ground_state": {"method": "r²SCAN", "program": "dft", "energy_above_hull_meV_per_atom": 35, "magnetic_order": "antiferromagnetic"}, "notes_on_the_results": {"notes": ["With 2% less and more volume (steps of 0.02 in ln V), and the shape and atoms relaxed, in the same magnetic order, the pressure changes by +2.79 and −2.55 GPa, which is a bulk modulus of 133 GPa. Each 1% of volume changes a by 0.36% and c by 0.29%.", "The integral of the spin density's size, which is 0.29 μB per atom, changes by −4.35% when squeezed and by +4.24% when stretched, so d ln m/d ln V is 2.15.", "The remaining notes are on the crystal's structure and ground state.", "In its magnetic order, a distortion strains the crystal by up to 0.7% and shifts atoms by up to 0.03 Å, which is averaged out in the structure that is given."]}, "run_times": {"this_property": ["r²SCAN relaxation in a fixed cell, 7 runs (16 atoms, 405 k-points, spin-polarised): from 2.1 min (3 steps) to 3.5 min (4 steps) on 16 vCPUs (Intel Xeon), summing to 20 min."]}}